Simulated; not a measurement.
{"formula": "Sc3P2Se", "space_group": "I4/mmm", "property": "Bader charges", "method": {"name": "r²SCAN, with Bader's analysis of the density", "program": "our DFT code", "known_error": "In our tests on over 100 crystals, our DFT code's and VASP's mean charges of an element differed by 0.01 e in the median, and by about 0.3 e at most, in perchlorates, where our DFT code's match a calculation with all the electrons."}, "notes": ["A Bader charge is not an oxidation state: in a salt it's usually smaller, and in an alloy it also counts how the atoms share the space.", "Our own script averages the atoms' charges, and gives any maximum of the density on a bond between two like atoms of a non-metal or metalloid to those atoms.", "Electrons between the atoms, as in an electride, count as an atom's unless the density has a maximum there."], "caution": "The crystal's structure or ground state is in some doubt; see the notes after the results.", "values": {"mean_charges_e": {"Sc": 1.69, "P": -1.82, "Se": -1.43}, "mean_basin_volumes_Å3": {"Sc": 10.8, "P": 27.9, "Se": 27.5}}, "structure": {"cell": {"a": 3.791, "c": 16.073}, "sites": [["Sc", "2a", 0, 0, 0], ["Sc", "4e", 0, 0, 0.3274], ["P", "4e", 0, 0, 0.1646], ["Se", "2b", 0, 0, 0.5]], "relaxed_in": "r²SCAN", "starting_structure": "a calculated one from the Alexandria database"}, "ground_state": {"method": "r²SCAN", "program": "our DFT code", "energy_above_hull_meV_per_atom": 36, "magnetic_order": "none"}, "notes_on_the_results": {"notes": ["The remaining notes are on the crystal's structure and ground state.", "The crystal lies 36 meV per atom above another structure of this formula, one built by analogy with a form of Sc₃P₂Te, in space group P6_3/mmc."]}, "run_times": {"this_property": ["Our DFT code, r²SCAN single point with Bader charges (6 atoms, 800 k-points): 18 s on 4 vCPUs (Intel Xeon)."]}}